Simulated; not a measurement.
{"formula": "AgZn2AlTe4", "space_group": "I-42m", "property": "point defect", "of": {"defect": "Zn on Al's site"}, "method": {"name": "DD-RSH-CAM supercell at one k-point, with the atoms held where r²SCAN+rVV10 left them after a search in PBEsol, and corrected for its size", "program": "VASP 6.6.1, with our DFT code for the band gap and the permittivities, and pydefect 0.10.1 for the correction", "known_error": "This sort of defect wasn't checked systematically, but donors' levels deeper than 0.1 eV were 0.4 eV from measured ones on average, and anion vacancies' 0.2 eV."}, "notes": ["Charges from +1 to −1 were calculated, in a supercell of 48 atoms whose images lie 11.5 Å apart. There, at one mean-value k-point, away from Γ, VASP relaxed six defect structures with PBEsol, and then, with r²SCAN+rVV10, the best at each charge that the defect held. A relaxation stops, often at its first step in the second functional, once it is predicted to gain under 4 meV more in the first or 8 meV in the second, and that gain is counted. One that runs out of steps may have up to 50 meV left. The size correction (after Kumagai and Oba) uses a static permittivity of 10.0 to 10.1 by axis.", "The remaining notes are on the crystal's structure and ground state.", "r²SCAN+rVV10 puts Cu's and Ag's filled d levels too high, so such a compound's gap is typically 0.6 to 1.1 eV too narrow, and can close.", "With spin–orbit coupling a gap in r²SCAN+rVV10 is usually too narrow, so it needn't be nearer the real one than the gap without."], "caution": "Some of these results are doubtful; see the notes after them.", "structure": {"cell": {"a": 6.202, "c": 12.129}, "sites": [["Ag", "2a", 0, 0, 0], ["Zn", "4d", 0, 0.5, 0.25], ["Al", "2b", 0, 0, 0.5], ["Te", "8i", 0.2406, 0.2406, 0.3719]], "relaxed_in": "r²SCAN+rVV10", "starting_structure": "a calculated one, made by putting other elements into a structure from the Materials Project or the Crystallography Open Database and relaxing it with the learned potential PET-OMat"}, "values": {"stable_charges": null, "transition_levels": null}, "ground_state": {"method": "r²SCAN+rVV10", "program": "our DFT code", "energy_above_hull_meV_per_atom": 5, "magnetic_order": "none"}, "notes_on_the_results": {"notes": ["VASP then ran DD-RSH-CAM on two of the defect's structures and on the perfect cell, with the atoms held. Those are the states that were stable in r²SCAN or might become so, and the hybrid hasn't tested any other charge. The valence-band top is the perfect cell's highest level, moved by r²SCAN's step from its k-point to the true top, and the gap of 2.5 eV is DD-RSH-CAM's by our DFT code. These values leave out spin–orbit coupling, which narrows the ground state's gap by 0.22 eV. DD-RSH-CAM's share of exact exchange falls from 100% at short range to 13% at long range, which is the inverse of the crystal's electronic permittivity, and is half way between at 0.4 Å.", "Its levels in DD-RSH-CAM aren't settled, since at a charge of 0 a carrier has a wide orbital, which in so small a cell gains up to 0.2 eV too much by exchange with itself.", "Counting from the valence-band top, the study from r²SCAN+rVV10's energies, in HSE06's gap of 2.1 eV, has (0/−1) shallow, about 0.052 eV from the valence-band top by a hydrogen-like model.", "These further numbers aren't settled. By DD-RSH-CAM's own states, at 0 and −1, (0/−1) lies 0.32 eV above the valence-band top. The energy of so spread a hole depends on the cell. At its one k-point, the perfect crystal's highest filled level lies 0.17 eV below the valence-band top, and the hole gains up to 0.21 eV by exchange with itself."]}, "run_times": {"this_property": ["Our DFT code, r²SCAN DFPT permittivity and Born charges with their ground state (8 atoms, 75 k-points, 7×7×7 k-mesh for the density and further k-points of its own for the field's response): 39 s on 16 vCPUs (AMD EPYC).", "Our DFT code, RPA@r²SCAN dielectric matrix at one q-point with its ground state (8 atoms, 4 k-points, 973 empty bands, 150 eV screening cutoff): 31 s on 16 vCPUs (AMD EPYC).", "Our DFT code, DD-RSH-CAM single point (8 atoms, 75 k-points): 55 s on 16 vCPUs (AMD EPYC).", "Our DFT code, DD-RSH-CAM's screened stand-in single point with band energies (8 atoms, 75 k-points, bands at 2 k-points): 93 s on 16 vCPUs (AMD EPYC).", "Our DFT code, r²SCAN single point, 2 runs (8 atoms): 8 s (36 k-points) and 14 s (200 k-points) on 4 vCPUs (Intel Xeon 6975P-C).", "Our DFT code, r²SCAN single point with band energies, 3 runs (8 atoms): from 8 s (36 k-points, bands at 13 k-points) to 22 s (36 k-points, bands at 49 k-points) on 4 vCPUs, summing to 38 s.", "Our DFT code, HSE06 single point with band energies (8 atoms, 75 k-points, bands at 2 k-points): 61 s on 16 vCPUs (Intel Xeon).", "Our DFT code, r²SCAN DFPT Γ-point phonons, permittivity and Born charges with their ground state (8 atoms, 75 k-points, 7×7×7 k-mesh for the density and further k-points of its own for the field's response): 3.4 min on 4 vCPUs (Intel Xeon 6975P-C).", "pydefect, finite-size charge corrections, 6 runs: 2 to 3 s each on 4 vCPUs, summing to 13 s.", "Its runs, timed or not, include those on the perfect crystal, and the semilocal search for the defect's structures."]}}